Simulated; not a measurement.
{"formula": "CsK2CeF6", "space_group": "R3", "property": "magnetic ground state among collinear orders", "method": {"name": "r²SCAN+U (U = 1 eV on Ce)", "program": "dft", "known_error": "On oxides and halides of Ce and uranium we have tested it on only two measured magnets, which are too few to give its error."}, "notes": ["The moments are spins alone, and a site's is that within a sphere whose radius is about 0.4 of its atom's shortest bond.", "The electrons with a U may settle in several states, and this is the lowest that a search found in this cell. The moment on Ce is the spin alone, without the orbital moment, which opposes the spin and is usually larger.", "In our tests on UO₂, CeO₂ and CeF₃, the gap in r²SCAN+U was about 1 to 3 eV too narrow (against the measured gaps in Chen and Kaltsoyannis, J. Phys. Chem. C 126, 11426, 2022; Lukens et al., Chemical Science, 2023; and Itoh et al., Journal of Luminescence, 2009)."], "caution": "Some of these results are doubtful; see the notes after them.", "values": {"magnetic_order": "ferromagnetic", "kind_of_order_is_decided_in_this_method": false, "net_moment_μB_per_formula_unit": 1.0, "magnetisation_T": 0.052, "site_moments_μB": {"Ce": 0.94}}, "structure": {"cell": {"a": 6.697, "c": 17.315}, "sites": [["Cs", "3a", 0, 0, 0], ["K", "3a", 0, 0, 0.2175], ["K", "3a", 0, 0, 0.7292], ["Ce", "3a", 0, 0, 0.5177], ["F", "9b", 0.0347, 0.6877, 0.1252], ["F", "9b", 0.0979, 0.3948, 0.2738]], "relaxed_in": "r²SCAN+U (U = 1 eV on Ce)", "starting_structure": "a calculated one from the Alexandria database"}, "ground_state": {"method": "r²SCAN+U", "program": "dft", "energy_above_hull_meV_per_atom": 46}, "notes_on_the_results": {"notes": ["The lowest orders that were compared lie within 1 meV per magnetic atom of each other, so in this method the crystal would order only below about 10 K, if at all, unless other pairs of spins couple more strongly.", "The magnetic order is undecided, since the lowest states are too close to rank with confidence. One of them has opposed spins and no net moment, and the values are for another.", "This is the lowest state found from five collinear starts. With the full k-points, and relaxed only where that promised a gain, the best other state, in which the share of Ce–Ce pairs that are opposed is 2/3 at 6.70 Å and 2/3 at 6.95 Å, lies within 0.1 meV per Ce of it."]}}